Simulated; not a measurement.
{"formula": "Ba3DyRu2O9", "space_group": "P6_3/mmc", "property": "dielectric response", "method": {"name": "r²SCAN finite displacements for the vibrations and the Born charges, by forces and Berry phases, and HSE06 perturbation theory for the electronic permittivity, at 0 K, in its magnetic order", "program": "our DFT code", "known_error": "In our tests of this method on magnetic insulators in which HSE06 gave a value, most of them with a U, the electronic permittivity was typically 5% from the measured one (12 crystals, whose mean errors reached 10%), and the static one typically 7% (15, many measured at room temperature, whose mean errors reached 21%), but no tested crystal had 4f in the core or had a moment on a 4d or 5d metal."}, "notes": ["Perturbation theory here doesn't take r²SCAN with spin, so the electronic permittivity is HSE06's, on the same structure.", "The indices and the reflectance, at normal incidence, hold well below the gap and above the vibrations, and the polarisability is by Clausius and Mossotti's relation. A single permittivity is a mean over directions, and the single index and the reflectance follow from the mean electronic permittivity. The principal indices are listed lowest first, and the birefringence is their spread.", "Tensors have x along a and y in the plane of a and b, and a Born tensor is that of the atom at its site's listed position, with a row for each direction of the field. An element's sites are numbered in the structure's order.", "The listed frequencies are harmonic, at Γ and transverse, with each degenerate set given once. Stability away from Γ wasn't calculated.", "The remaining notes are on the crystal's structure and ground state.", "Dy is calculated as trivalent, with its 4f electrons held in the core, so their moment and levels are left out. Its PAW file is pslibrary's, regenerated with an added f projector that was set by agreement with VASP.", "r²SCAN can choose the wrong magnetic order, or give one to a crystal that really has none."], "caution": "Some of these results are doubtful; see the notes after them.", "values": {"static_permittivity": 24.3, "electronic_permittivity": 5.59, "ionic_permittivity": 18.7, "refractive_index": 2.36, "principal_refractive_indices": [2.184, 2.184, 2.689], "birefringence": 0.504, "reflectance_below_the_gap": 0.164, "electronic_polarisability_Å3_per_formula_unit": 31.6, "static_permittivity_tensor": [[21.1, 0, 0], [0, 21.1, 0], [0, 0, 30.7]], "electronic_permittivity_tensor": [[4.77, 0, 0], [0, 4.77, 0], [0, 0, 7.23]], "born_charges_e": [{"site": "Ba1", "mean": 2.55, "tensor": [[3.02, 0, 0], [0, 3.02, 0], [0, 0, 1.59]]}, {"site": "Ba2", "mean": 2.95, "tensor": [[2.9, 0, 0], [0, 2.9, 0], [0, 0, 3.06]]}, {"site": "Dy", "mean": 5.96, "tensor": [[5.44, 0, 0], [0, 5.44, 0], [0, 0, 7.01]]}, {"site": "Ru", "mean": 4.49, "tensor": [[4.11, 0, 0], [0, 4.11, 0], [0, 0, 5.24]]}, {"site": "O1", "mean": -2.17, "tensor": [[-1.63, 0, 0], [0, -2.75, 0], [0, 0, -2.13]]}, {"site": "O2", "mean": -2.81, "tensor": [[-1.73, 0, 0], [0, -3.58, -1.47], [0, -2.03, -3.13]]}], "infrared_active_frequencies_cm-1": [71, 91, 108, 109, 176, 186, 199, 281, 325, 350, 461, 519, 604, 635], "permittivity_that_each_adds": [3.15, 0.69, 1.0, 4.67, 2.31, 1.7, 0.88, 0.52, 0.82, 0.21, 0.58, 0.69, 0.92, 0.58], "other_optical_frequencies_cm-1": [52, 54, 63, 65, 74, 81, 86, 102, 102, 103, 108, 114, 127, 142, 147, 150, 169, 181, 188, 238, 249, 255, 256, 286, 287, 297, 319, 326, 350, 358, 393, 399, 400, 402, 502, 520, 585, 593, 594, 605, 623, 728, 790, 797], "highest_polar_longitudinal_frequency_cm-1": 737}, "structure": {"cell": {"a": 5.911, "c": 14.463}, "sites": [["Ba", "2b", 0, 0, 0.25], ["Ba", "4f", "1/3", "2/3", 0.0982], ["Dy", "2a", 0, 0, 0], ["Ru", "4f", "1/3", "2/3", 0.6617], ["O", "6h", 0.5111, 0.0222, 0.25], ["O", "12k", 0.1758, 0.3516, 0.5886]], "relaxed_in": "r²SCAN", "starting_structure": "a measured one from the Crystallography Open Database"}, "ground_state": {"method": "r²SCAN", "program": "our DFT code", "energy_above_hull_meV_per_atom": 0, "magnetic_order_without_4f_moments": "antiferromagnetic"}, "notes_on_the_results": {"notes": ["Of the 18.7 that the ions add to the mean permittivity, 4.67 comes from the vibration at 109 cm⁻¹ (kinetic energy 63% Ba, 15% O and 13% Ru), 3.15 from that at 71 cm⁻¹ (74% Ba and 11% Dy) and 2.31 from that at 176 cm⁻¹ (45% O, 41% Dy and 14% Ru). The polar vibrations' mean frequency, weighted by what each adds and taken over inverse squares, is 118 cm⁻¹.", "The lowest optical vibration's kinetic energy is 100% O, and the highest one's 96% O.", "Where the gap without exact exchange is narrow or closed, as it is here, HSE06's electronic permittivity can be far off.", "Whether it has a gap depends on its magnetic state, since it is a metal in at least one other that was tried.", "The structure's symmetry forbids piezoelectricity.", "For comparison, the crystal was relaxed again and calculated wholly in PBEsol, with a U of 3.5 eV on Ru. Its volume there is 1.9% smaller. Its gap on the k-mesh is then 0.92 eV. That gives a mean electronic permittivity of 7.37 and a static one of 30.5, with the lowest vibration at 23i cm⁻¹. That relaxation, and any run in PBEsol with phonons or Berry phases, count in this record's times, but not in its values.", "The remaining notes are on the crystal's structure and ground state.", "Without a U, the gap in r²SCAN of a compound with moments on an open d shell can be several times too narrow.", "The ground state leaves out spin–orbit coupling, which is strong on Ru, and can change or remove the moments, and with them the order and any gap."]}, "run_times": {"this_property": ["Our DFT code, r²SCAN finite-difference Γ-point phonons with their ground state (30 atoms, 81 k-points, spin-polarised): 26 min on 16 vCPUs (AMD EPYC).", "Our DFT code, r²SCAN single point with Berry-phase polarisation, 15 runs (30 atoms, 147 k-points, spin-polarised): 43 s to 2.7 min each on 16 vCPUs (AMD EPYC), summing to 22 min.", "Our DFT code, HSE06 single point (30 atoms, 32 k-points, spin-polarised): 9.2 min on 16 vCPUs (AMD EPYC).", "Our DFT code, HSE06 DFPT permittivity and Born charges with their ground state (30 atoms, 32 k-points, spin-polarised): 37 min on 32 vCPUs (AMD EPYC).", "Our DFT code, PBEsol+U single point (30 atoms, 32 k-points, spin-polarised): 43 s on 4 vCPUs (AMD EPYC).", "Our DFT code, PBEsol+U single point, 2 runs (30 atoms, spin-polarised): 33 s (147 k-points) and 48 s (192 k-points) on 16 vCPUs (AMD EPYC).", "Our DFT code, PBEsol+U relaxation (30 atoms, 50 k-points, spin-polarised, 7 steps): 1.8 min on 16 vCPUs (AMD EPYC).", "Our DFT code, PBEsol+U single point with band energies, 3 runs (30 atoms, 147 k-points, spin-polarised): from 48 s (bands at 10 k-points) to 84 s (bands at 47 k-points) on 16 vCPUs (AMD EPYC), summing to 3.2 min.", "Our DFT code, PBEsol+U DFPT Γ-point phonons, permittivity and Born charges with their ground state (30 atoms, 81 k-points, 384-point k-mesh for the field's response in a reduced basis, spin-polarised): 45 min on 32 vCPUs (AMD EPYC).", "Together these used 61 vCPU-hours."]}}